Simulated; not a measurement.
{"formula": "AuGaO2", "space_group": "P6_3/mmc", "property": "spin–orbit splittings at the band edges", "method": {"name": "r²SCAN with spin–orbit coupling", "program": "dft", "known_error": "In our tests on 11 semiconductors with no atom heavier than tellurium, r²SCAN's split-off energies were typically 5% under the measured ones (in Carrier and Wei, arXiv:cond-mat/0403409), while its gaps are usually too narrow, and its spin splittings have had only one test against measurement (Sakano et al., arXiv:1205.3005)."}, "notes": ["The bands, and so the gap, were made self-consistent with spin–orbit coupling, with no atom moved.", "The crystal has an inversion, which with time reversal keeps every level twofold, so no band's spins are split."], "caution": "The crystal's structure or ground state is in some doubt; see the notes after the results.", "values": {"r²SCAN_gap_without_the_coupling_eV": 0.27, "r²SCAN_gap_with_the_coupling_eV": 0.22, "valence_top_at": "M", "conduction_bottom_at": "Γ", "valence_spin_splitting_meV": 0, "valence_spin_splitting_coefficient_α_eV_Å": 0, "conduction_spin_splitting_meV": 0, "conduction_spin_splitting_coefficient_α_eV_Å": 0}, "structure": {"cell": {"a": 3.003, "c": 12.32}, "sites": [["Au", "2c", "1/3", "2/3", 0.25], ["Ga", "2a", 0, 0, 0], ["O", "4f", "1/3", "2/3", 0.0802]], "relaxed_in": "r²SCAN", "starting_structure": "a calculated one from the Materials Project"}, "ground_state": {"method": "r²SCAN", "program": "dft", "energy_above_hull_meV_per_atom": 3, "magnetic_order": "none"}, "notes_on_the_results": {"notes": ["Without the coupling, neither edge is a threefold level that lies clear of the other bands, so no split-off energy is given.", "The remaining notes are on the crystal's structure and ground state.", "In r²SCAN, a gap as narrow as this crystal's is often half the real one, or less."]}, "run_times": {"this_property": ["r²SCAN+SOC single point with band energies (8 atoms, 243 k-points, with a search for the band edges over many further k-points): 6 s on 16 vCPUs (AMD EPYC)."]}}